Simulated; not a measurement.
{"reaction": "[Rh(H₂O)₆]³⁺ + C₂H₃O₂⁻ ⇌ [Rh(C₂H₃O₂)(H₂O)₅]²⁺ + H₂O", "what": "Binding of C₂H₃O₂⁻, to give Rh(III) with 1 × acetate, at a net charge of +2", "ligand": {"name": "acetate", "as_a_neutral_molecule": "C₂H₄O₂", "SMILES_without_its_movable_protons,_and_with_its_donors_numbered": "[O-:1]C(C)=[O:2]"}, "about": "An equilibrium in water at 25 °C and infinite dilution, of the sort that decides what wet etches, cleans and polishes dissolve and keep in solution. A complex here has one central atom, and is given in its lowest form found, with whatever number of bound waters that has. Ions and ligands are crossed to fill series, so many of these species would really precipitate, polymerise or react further, or form too slowly to be seen, and none of that is considered.", "series": ["Binding of C₂H₃O₂⁻, to give M(III) with 1 × acetate, at a net charge of +2", "Binding of L, with a charge of −1, to give Rh(III) with 1 × L, at a net charge of +2", "Binding of C₂H₃O₂⁻, to give Rh(III) with n × acetate, at a net charge of +3 − n"], "method": {"solvent": "There are two models of the water, both inside a continuum. The fuller one gives each solute 12 explicit outer waters, beyond any that are bound to its centre. The other has no outer waters. The continuum has no hydrogen bonds, and hydrates small or highly charged ions too weakly, so without outer waters a reaction that neutralises charge is often too favourable by many powers of ten.", "structures": "The learned potential OrbMol-v2, with a cheap continuum and corrections from DFT, searched the number of bound waters, the donors, the protons' places, the shape and the conformation. The lowest forms were then relaxed in B3LYP-D4 by PySCF, in C-PCM water with SMD's radii, with def2-SVP on H to F, def2-TZVP on heavier atoms (less the main groups' f functions), and diffuse functions on N, chalcogens and halogens. They were ranked by their free energy in ωB97M-V, the main method, less 8 kJ/mol for each bound water, which is our estimate of its gain from outer waters. The lowest was given outer waters, as were any close second and any likely form with one or two more bound waters, which may last only among outer ones. The lowest of those was then taken, by that method and the potential's vibrations, or by DFT's own where those were in doubt. It's used in every method. The model with no outer waters uses the form from which that cluster was begun, which needn't be its own lowest. Except under its clusters, a species is described below as it is with no outer waters.", "outer_waters": "The learned potential searched about 250 arrangements of the outer waters on that form, and B3LYP-D4 relaxed the whole of the likeliest cluster in which the solute keeps its protons and ligands. Its vibrations are from one-sided differences of DFT's forces, less the potential's estimate of their anharmonic error. A solute X has the chemical potential of X(H₂O)₁₂, less that of (H₂O)₁₂ at a twelfth of the liquid's concentration. One minimum so stands for the liquid's many arrangements. Bound waters may come off as it relaxes, which leaves more than 12 outer ones, and those further ones are subtracted at water's own chemical potential. The solute's conformation isn't searched again among the waters, so it may keep an inner hydrogen bond that they would really open. A free ligand, or an ion with only water's ligands, usually has the mean of two or three independent searches. Any CCSD(T) value with outer waters is ωB97M-V's, plus what CCSD(T) changes in the reaction without them, in which each proton is for this counted as H₃O⁺ less H₂O. There is none if a species has another form among the waters.", "free_energies": "All methods share the terms for nuclear motion: a rigid rotor with B3LYP-D4's unscaled harmonic vibrations, from differences of its forces, with Grimme's free-rotor entropy for modes under about 100 cm⁻¹. Small imaginary wavenumbers, which waters' nearly free turns often give, count as real. The terms include the spin's multiplicity and the symmetry number, which for a complex and its clusters is that of its donors on the nearest ideal polyhedron, halved if it's chiral and its ligand isn't. A linear complex has the whole molecule's, if that is larger. Other forms, conformers and orbital degeneracy aren't counted. Solutes are at 1 mol/L, and water is the pure liquid.", "energies": "Final energies are single points by PySCF, in the def2-TZVPD basis with density fitting, in SMD's continuum of water at 25 °C, with SMD18's radii for Br and I and at least 2 Å for each metal. Elements past Kr have def2's scalar-relativistic core potentials, and there is no other relativity, no spin–orbit coupling and no counterpoise correction. The second continuum is C-PCM, with 1.2 times the van der Waals radii (1.32 Å for H, and at least 2.4 Å for metals) and no surface tensions. The values in a vacuum are on the same structures. There most ions with two or more negative charges don't bind their last electrons, which only the basis holds in. CCSD(T) is a composite estimate of its basis limit in a vacuum, with ωB97M-V's solvation energy added: Hartree–Fock in quadruple zeta, MP2's correlation extrapolated from triple and quadruple zeta (both by PySCF), and Psi4's DLPNO-CCSD(T) less its local MP2 in triple zeta, with its normal cut-offs, but for a tight one on pairs and looser ones on triples. The bases are jun-cc-pV(n+d)Z for H, B to F and Al to Cl, cc-pwCVnZ for the d block, and aug-cc-pwCVnZ less its highest diffuse shell for the heavier p block, with core potentials from Cu on. The d block's outer cores and the heavier p block's d shells are correlated, and other cores are frozen. On 14 small reactions of ours, the local approximation was 0.014 eV (0.6% of their mean size) from canonical CCSD(T) on average, and at most 0.04 eV (3%), and bound every complex a little too weakly.", "water": "With outer waters, a water molecule's chemical potential is the step from (H₂O)₁₂ to (H₂O)₁₃, by the means of about 16 searches of each. Without them, it's that of one molecule in the continuum, at 55.34 mol/L.", "properties": "Charges, spins and Wiberg's bond orders are of ωB97M-V's orbitals in SMD, in intrinsic atomic orbitals that are built on the free atoms' Hartree–Fock orbitals. The frontier levels are that calculation's too, where the lowest empty one is often a diffuse state, and the dipole is about the centre of mass.", "tests": "Of 464 species that were searched again with twice the starts, 13 came out over 14 kJ/mol lower with outer waters, which is 2.5 powers of ten in a constant, and 13 as much higher. The largest fall was 25 kJ/mol. Of 925 searches of outer waters on ions that had several, 1 ended over 25 kJ/mol above their middle one, or the lower of two. Such a stray is left out, but wouldn't be noticed in a complex with a ligand, which nearly always has only one. In 189 reactions with no outer waters, ωB97M-V/def2-QZVPPD was 2.9 kJ/mol from the main method on average (4.2% of their free energies' mean size). In 189 reactions with no outer waters, ωB97M-V by Psi4 was 0.9 kJ/mol from the main method on average (1.3% of their free energies' mean size).", "runs": "The runs below include those on rival forms, whose warnings needn't apply to the forms that are used."}, "results": [{"model": "with 12 outer waters", "equation": "[Rh(H₂O)₆]³⁺ + C₂H₃O₂⁻ ⇌ [Rh(C₂H₃O₂)(H₂O)₅]²⁺ + H₂O", "known_error": "Against 553 binding constants that were measured, or follow from measured constants, ωB97M-V's values with 12 outer waters were 2.5 powers of ten off on average (50% of their mean size), with a mean error of +1.8. The other methods' average misses were: PBE0-D3(BJ) 3.3, r²SCAN-D4 2.9, CCSD(T) 2.5 (on 131). Between like-charged cases that differ only in the ion or the ligand, the 2741 changes were off by 67% of their measured mean size, and 92% of the 1754 of a power of ten or more had the right sign. Within one oxidation state, the 2708 changes were off by 67% of their measured mean size, and 92% of the 1736 of a power of ten or more had the right sign. The check of ωB97M-V, whose marks were 2 powers of ten, 50% and 85%, was missed. For the 270 with a ligand that we class, like this one, as binding by one donor, the mean error was +0.3, with a standard deviation of 1.9. For the 51 with this case's charges, the mean error was +0.3, with a standard deviation of 2.1. For the 17 with this ligand, the mean error was +0.6, with a standard deviation of 1.3. Too few have this ion to give an error for those.", "scatter": "Independent searches of one solute's outer waters scatter by about 6 kJ/mol, which here is a standard deviation of about 1.3 in the value.", "log₁₀ K of binding": {"ωB97M-V": 5.7, "PBE0-D3(BJ)": 5.9, "r²SCAN-D4": 5.9, "CCSD(T)": 7.4}, "agreement": "The 4 methods agree in sign, and span 1.7, or 30% of ωB97M-V's value. They share the structures and the model of the water, whose errors aren't in that spread."}, {"model": "with no outer waters", "equation": "[Rh(H₂O)₆]³⁺ + C₂H₃O₂⁻ ⇌ [Rh(C₂H₃O₂)(H₂O)₅]²⁺ + H₂O", "known_error": "Against 553 binding constants that were measured, or follow from measured constants, ωB97M-V's values with no outer waters were 9.3 powers of ten off on average (185% of their mean size), with a mean error of +9.3. The other methods' average misses were: PBE0-D3(BJ) 10.0, r²SCAN-D4 10.1, LC-ωPBE-D3(BJ) 10.4, CCSD(T) 9.1 (on 188). Between like-charged cases that differ only in the ion or the ligand, the 2741 changes were off by 121% of their measured mean size, and 93% of the 1754 of a power of ten or more had the right sign. Within one oxidation state, the 2708 changes were off by 120% of their measured mean size, and 93% of the 1736 of a power of ten or more had the right sign. The check of ωB97M-V, whose marks were 2 powers of ten, 50% and 85%, was missed. For the 270 with a ligand that we class, like this one, as binding by one donor, the mean error was +6.9, with a standard deviation of 5.1. For the 51 with this case's charges, the mean error was +10.5, with a standard deviation of 5.4. For the 17 with this ligand, the mean error was +5.8, with a standard deviation of 2.4. Too few have this ion to give an error for those.", "log₁₀ K of binding": {"ωB97M-V": 17.4, "PBE0-D3(BJ)": 18.7, "r²SCAN-D4": 19.8, "LC-ωPBE-D3(BJ)": 17.6, "CCSD(T)": 19.2}, "agreement": "The 5 methods agree in sign, and span 2.4, or 14% of ωB97M-V's value. They share the structures and the model of the water, whose errors aren't in that spread.", "in_another_continuum": {"ωB97M-V in C-PCM": 27.8}}], "free_energy's_parts_kJ_per_mol": {"ωB97M-V energy in a vacuum": -1458.1, "ωB97M-V SMD solvation": 1349.8, "B3LYP-D4 nuclear motion, with spin and symmetry": 8.8, "total with no outer waters": -99.5, "ωB97M-V change to the model with outer waters": 67.1, "total with 12 outer waters": -32.4}, "species": [{"species": "[Rh(H₂O)₆]³⁺", "spin": "singlet", "spins_tried": ["singlet"], "coordination_number": 6, "shape": "octahedral", "bonds_to_the_centre": [{"donor": "H₂O", "B3LYP-D4_lengths_Å": [2.039, 2.039, 2.04, 2.04, 2.041, 2.042], "ωB97M-V_bond_orders": [0.37, 0.37, 0.37, 0.37, 0.37, 0.37]}], "ωB97M-V_charges_e": {"Rh": 1.47, "H₂O, on average": 0.26}, "most_positive_proton": {"on": "O", "ωB97M-V_charge_e": 0.458, "B3LYP-D4_bond_length_Å": 0.976}, "ωB97M-V_levels_eV": {"highest filled": -11.937, "lowest empty": -0.807}, "ωB97M-V_dipole_D": 5.54, "ωB97M-V_SMD_solvation_energy_kJ_per_mol": -2022.3, "CCSD_T1_diagnostic": 0.0169, "B3LYP-D4_zero_point_energy_kJ_per_mol": 412.5, "symmetry_number": 24, "searched": {"relaxations by the learned potential": 264, "constitutions ranked by DFT": 4, "forms that DFT began to relax": 5}, "its_clusters_with_outer_waters": [{"hydrogen_bonds_given_to_the_outer_waters": 12, "hydrogen_bonds_taken_from_them": 3, "ωB97M-V_charge_on_them_e": 1.0, "B3LYP-D4_bonds_to_the_centre_Å": {"H₂O": [2.039, 2.041, 2.051, 2.056, 2.058, 2.059]}, "ωB97M-V_chemical_potential_less_that_with_no_outer_waters_kJ_per_mol": -100.4}, {"hydrogen_bonds_given_to_the_outer_waters": 12, "hydrogen_bonds_taken_from_them": 4, "ωB97M-V_charge_on_them_e": 0.99, "B3LYP-D4_bonds_to_the_centre_Å": {"H₂O": [2.039, 2.042, 2.045, 2.051, 2.061, 2.067]}, "ωB97M-V_chemical_potential_less_that_with_no_outer_waters_kJ_per_mol": -102.0}, {"hydrogen_bonds_given_to_the_outer_waters": 12, "hydrogen_bonds_taken_from_them": 3, "ωB97M-V_charge_on_them_e": 1.0, "B3LYP-D4_bonds_to_the_centre_Å": {"H₂O": [2.043, 2.046, 2.048, 2.051, 2.059, 2.06]}, "ωB97M-V_chemical_potential_less_that_with_no_outer_waters_kJ_per_mol": -105.0}]}, {"species": "C₂H₃O₂⁻", "spin": "singlet", "ωB97M-V_most_negative_donor's_charge_e": -0.8, "ωB97M-V_levels_eV": {"highest filled": -9.431, "lowest empty": 1.207}, "ωB97M-V_dipole_D": 5.56, "ωB97M-V_SMD_solvation_energy_kJ_per_mol": -301.2, "CCSD_T1_diagnostic": 0.0168, "B3LYP-D4_zero_point_energy_kJ_per_mol": 126.5, "symmetry_number": 1, "searched": {"relaxations by the learned potential": 132, "constitutions ranked by DFT": 1, "forms that DFT began to relax": 1}, "its_clusters_with_outer_waters": [{"hydrogen_bonds_given_to_the_outer_waters": 0, "hydrogen_bonds_taken_from_them": 5, "ωB97M-V_charge_on_them_e": -0.38, "ωB97M-V_chemical_potential_less_that_with_no_outer_waters_kJ_per_mol": -10.3}, {"hydrogen_bonds_given_to_the_outer_waters": 0, "hydrogen_bonds_taken_from_them": 6, "ωB97M-V_charge_on_them_e": -0.39, "ωB97M-V_chemical_potential_less_that_with_no_outer_waters_kJ_per_mol": -15.6}, {"hydrogen_bonds_given_to_the_outer_waters": 0, "hydrogen_bonds_taken_from_them": 5, "ωB97M-V_charge_on_them_e": -0.39, "ωB97M-V_chemical_potential_less_that_with_no_outer_waters_kJ_per_mol": -14.6}]}, {"species": "[Rh(C₂H₃O₂)(H₂O)₅]²⁺", "spin": "singlet", "spins_tried": ["singlet"], "coordination_number": 6, "shape": "octahedral", "opposite_each_other": ["H₂O and H₂O", "H₂O and H₂O", "H₂O and carboxyl O of C₂H₃O₂"], "bonds_to_the_centre": [{"donor": "carboxyl O of C₂H₃O₂", "B3LYP-D4_lengths_Å": [1.996], "ωB97M-V_bond_orders": [0.48]}, {"donor": "H₂O", "B3LYP-D4_lengths_Å": [2.03, 2.044, 2.047, 2.06, 2.086], "ωB97M-V_bond_orders": [0.41, 0.36, 0.36, 0.34, 0.3]}], "ωB97M-V_charges_e": {"Rh": 1.41, "C₂H₃O₂": -0.49, "H₂O, on average": 0.22}, "most_positive_proton": {"on": "O", "ωB97M-V_charge_e": 0.453, "B3LYP-D4_bond_length_Å": 0.976}, "ωB97M-V_levels_eV": {"highest filled": -10.773, "lowest empty": -0.424}, "ωB97M-V_dipole_D": 10.72, "ωB97M-V_SMD_solvation_energy_kJ_per_mol": -942.9, "CCSD_T1_diagnostic": 0.0188, "B3LYP-D4_zero_point_energy_kJ_per_mol": 474.1, "symmetry_number": 4, "searched": {"relaxations by the learned potential": 176, "constitutions ranked by DFT": 9, "forms that DFT began to relax": 9}, "B3LYP-D4_harmonic_wavenumbers_cm⁻¹": "22 35 47 70 104 114 133 143 164 171 175 190 207 209 242 249 292 326 423 445 462 467 476 508 570 615 632 656 681 693 714 799 804 841 846 868 954 1025 1041 1133 1340 1378 1410 1436 1545 1590 1593 1597 1605 1620 2709 3048 3136 3174 3683 3688 3692 3702 3735 3753 3755 3762 3772", "B3LYP-D4_atoms_Å": "Rh 0.000 0.000 0.000; O 0.157 -1.939 -0.444; C -0.375 -2.529 -1.468; C -0.028 -3.988 -1.602; O -1.098 -1.957 -2.307; H 0.140 -4.448 -0.620; H 0.907 -4.059 -2.182; H -0.819 -4.515 -2.151; O -1.256 0.437 -1.533; O 1.283 -0.406 1.559; O 1.586 0.440 -1.213; O -1.598 -0.388 1.219; O -0.106 2.006 0.562; H -1.342 -0.475 -1.994; H -2.141 0.689 -1.214; H 1.631 -1.317 1.517; H 2.065 0.177 1.575; H 1.312 0.850 -2.055; H 2.090 -0.358 -1.458; H -1.363 -0.355 2.165; H -1.961 -1.282 1.069; H -0.328 2.127 1.503; H 0.734 2.482 0.427", "its_clusters_with_outer_waters": [{"hydrogen_bonds_given_to_the_outer_waters": 9, "hydrogen_bonds_taken_from_them": 3, "ωB97M-V_charge_on_them_e": 0.69, "B3LYP-D4_bonds_to_the_centre_Å": {"carboxyl O of C₂H₃O₂": [2.013], "H₂O": [2.045, 2.049, 2.054, 2.06, 2.07]}, "ωB97M-V_chemical_potential_less_that_with_no_outer_waters_kJ_per_mol": -57.9}], "the_first_cluster's_B3LYP-D4_atoms_Å": "Rh 0.000 0.000 0.000; O -0.098 -1.959 -0.454; C -0.793 -2.495 -1.398; C -0.591 -3.981 -1.550; O -1.569 -1.867 -2.151; H -0.690 -4.476 -0.573; H 0.435 -4.162 -1.910; H -1.309 -4.401 -2.265; O -1.582 0.490 -1.214; O 1.551 -0.383 1.276; O 1.333 0.241 -1.537; O -1.250 -0.372 1.595; O 0.121 2.009 0.485; H -1.721 -0.384 -1.719; H -2.398 0.639 -0.660; H 1.763 -1.355 1.344; H 2.418 0.065 1.055; H 1.830 1.097 -1.399; H 0.940 0.276 -2.470; H -1.107 0.333 2.285; H -0.991 -1.260 1.997; H -0.024 2.145 1.456; H 1.007 2.374 0.215; O -0.864 1.882 2.961; H -1.740 2.343 2.860; H -0.547 2.054 3.860; O -3.287 2.896 2.353; H -3.487 2.220 1.666; H -3.240 3.738 1.874; O -0.497 -2.742 2.474; H -0.353 -2.809 3.431; H 0.376 -2.926 2.068; O 2.114 -2.988 1.254; H 2.891 -3.242 1.773; H 2.431 -2.875 0.322; O -1.195 2.494 -3.107; H -0.648 3.211 -2.753; H -1.367 1.903 -2.340; O 0.371 0.417 -3.955; H -0.168 1.238 -3.836; H 1.065 0.650 -4.591; O 2.459 2.470 -0.651; H 3.162 2.035 -0.115; H 2.855 3.246 -1.117; O 3.917 0.767 0.858; H 4.354 1.003 1.717; H 4.545 0.201 0.383; O 5.086 1.418 3.218; H 4.645 1.002 3.977; H 5.049 2.370 3.406; O 2.834 -2.251 -1.300; H 2.384 -1.386 -1.392; H 3.774 -2.063 -1.440; O -3.556 0.762 0.570; H -4.419 0.352 0.404; H -3.047 0.123 1.111; O 3.552 4.613 -1.949; H 3.093 5.448 -1.763; H 3.521 4.529 -2.915"}], "run_times": ["a search by a learned potential (OrbMol-v2, with a cheap continuum), with single points by B3LYP-D4 in C-PCM water in PySCF, 3 runs (3 to 19 atoms): 18 to 146 s each on 8 vCPUs (AMD EPYC, Intel Xeon).", "relaxation of the likeliest forms by B3LYP-D4 in C-PCM water, in PySCF, 2 runs (19 to 23 atoms): 352 to 1,477 s each on 8 vCPUs (AMD EPYC, Intel Xeon).", "a search by a learned potential (OrbMol-v2, with a cheap continuum), with single points and forces by B3LYP-D4 in C-PCM water in PySCF, 2 runs (19 to 26 atoms): 122 to 614 s each on 8 vCPUs (AMD EPYC, Intel Xeon).", "relaxation of the likeliest forms by B3LYP-D4 in C-PCM water, in PySCF, 2 runs (3 to 7 atoms): 17 to 29 s each on 4 vCPUs (AMD EPYC).", "vibrations by B3LYP-D4 in C-PCM water, in PySCF, 2 runs (3 to 7 atoms): 5 to 31 s each on 4 vCPUs (AMD EPYC).", "def2-TZVPD single points in PySCF, in four functionals in SMD water, and in ωB97M-V also in C-PCM and a vacuum, 10 runs (3 to 23 atoms): 11 to 1,063 s each on 4 vCPUs (AMD EPYC).", "vibrations by B3LYP-D4 in C-PCM water, in PySCF, 2 runs (19 to 23 atoms): 204 to 562 s each on 16 vCPUs (AMD EPYC, Intel Xeon).", "a search of outer waters by a learned potential (OrbMol-v2, with a cheap continuum), 7 runs (43 to 59 atoms): 498 to 1,251 s each on 32 vCPUs (AMD EPYC, Intel Xeon).", "relaxation with outer waters by B3LYP-D4 in C-PCM water, in PySCF, 7 runs (43 to 59 atoms): 378 to 941 s each on 16 vCPUs (AMD EPYC).", "vibrations with outer waters by B3LYP-D4 in C-PCM water, in PySCF, 12 runs (43 to 59 atoms): 1,061 to 2,464 s each on 32 vCPUs (AMD EPYC, Intel Xeon).", "def2-TZVPD single points in PySCF, in three functionals in SMD water, 3 runs (55 atoms): 1,146 to 1,508 s each on 16 vCPUs (AMD EPYC).", "def2-TZVPD single points in PySCF, in three functionals in SMD water, 3 runs (43 atoms): 897 to 1,159 s each on 8 vCPUs (AMD EPYC).", "def2-TZVPD single points in PySCF, in three functionals in SMD water (59 atoms): 994 s on 32 vCPUs (AMD EPYC)."]}